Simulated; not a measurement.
{"formula": "C8H12Cl3N5Os", "space_group": "C2/c", "property": "relaxed structure and formation energy", "method": {"name": "r²SCAN+rVV10", "program": "dft", "known_error": "On molecular and organic crystals with hydrogen in our tests, none with a Hubbard U, it put 14 formation energies 0.1 eV per atom below their measured enthalpies, and made volumes 5% too small, on average. Its competing phases and elements may have used any of our builds. Put on one zero, their energies agreed within 0.13 meV per atom in nine of ten, but about one magnetic run in fifty ended in another state."}, "notes": ["The values with spin–orbit coupling rest on a further run, with no atom moved. All the others leave it out.", "The hull is built from a list of measured and predicted phases of these elements, in the same method. Most of those were relaxed by a learned potential and then loosely by DFT, which in a few left the potential's cell as it was.", "In our tests the cohesive energies of 22 transition metals missed by 0.4 eV per atom on average, and a compound carries its elements' errors in proportion.", "The formation energy leaves out zero-point energy, which matters with so much hydrogen, and in our tests those of compounds rich in N–H bonds lay 0.06 to 0.19 eV per atom below their measured enthalpies.", "The cohesive energy is relative to free atoms, and not to free molecules.", "An organic compound can lie far above the hull and still keep, since its bonds change only over high barriers.", "The groups are judged by their atoms' distances, and leave out bonds to metals.", "A label such as C1 counts that element's sites, in the structure's order.", "The formation energy is relative to hcp Os, graphite, N₂ molecules, H₂ molecules and Cl₂ molecules.", "Our list of phases has no other structure of this formula, so none was compared.", "In a crystal of molecules, the gap in r²SCAN+rVV10 was typically 35 to 45% narrower than by G₀W₀ in our tests."], "structure": {"cell": {"a": 9.885, "b": 15.028, "c": 8.66, "beta": 96.46}, "sites": [["Os", "4e", 0, 0.1751, 0.25], ["C", "8f", 0.1146, 0.3451, 0.9228], ["C", "8f", 0.1556, 0.4617, 0.1472], ["C", "8f", 0.1936, 0.4021, 0.0227], ["C", "8f", 0.2021, 0.3095, 0.8241], ["N", "4e", 0, 0.2838, 0.25], ["N", "8f", 0.1721, 0.1581, 0.1381], ["N", "8f", 0.1792, 0.1029, 0.0165], ["H", "8f", 0.0077, 0.3317, 0.9239], ["H", "8f", 0.0452, 0.4659, 0.1397], ["H", "8f", 0.0952, 0.0699, 0.9662], ["H", "8f", 0.1833, 0.2632, 0.7287], ["H", "8f", 0.1943, 0.4368, 0.2624], ["H", "8f", 0.198, 0.4719, 0.6353], ["Cl", "4e", 0, 0.0026, 0.25], ["Cl", "8f", 0.1348, 0.154, 0.4896]], "relaxed_in": "r²SCAN+rVV10", "before_relaxation": {"source": "a measured one from the Crystallography Open Database", "space_group": "C2/c", "cell": {"a": 10.314, "b": 15.45, "c": 8.562, "beta": 96.39}, "sites": [["Os", "4e", 0, 0.1693, 0.25], ["C", "8f", 0.1302, 0.3459, 0.9175], ["C", "8f", 0.1661, 0.4531, 0.1515], ["C", "8f", 0.2017, 0.3989, 0.021], ["C", "8f", 0.2135, 0.3141, 0.8187], ["N", "4e", 0, 0.2739, 0.25], ["N", "8f", 0.1677, 0.1546, 0.142], ["N", "8f", 0.1762, 0.1036, 0.0163], ["H", "8f", 0.0417, 0.3338, 0.9148], ["H", "8f", 0.0731, 0.4596, 0.143], ["H", "8f", 0.1116, 0.0763, 0.9666], ["H", "8f", 0.1904, 0.276, 0.7361], ["H", "8f", 0.196, 0.4259, 0.2498], ["H", "8f", 0.2062, 0.4911, 0.6467], ["Cl", "4e", 0, 0.0056, 0.25], ["Cl", "8f", 0.1253, 0.153, 0.4946]]}}, "values": {"formation_energy_eV_per_atom": -0.157, "energy_above_hull_meV_per_atom": 285, "cohesive_energy_eV_per_atom": 4.51, "band_gap_eV": 2.17, "gap_is_direct": false, "least_direct_gap_eV": 2.2, "density_g_per_cm3": 2.47, "volume_Å3_per_atom": 11.02, "magnetic_order": "none", "formation_energy_with_spin_orbit_eV_per_atom": -0.156, "band_gap_with_spin_orbit_eV": 2.12, "least_direct_gap_with_spin_orbit_eV": 2.12, "covalent_groups_of_non_metals_per_formula_unit": {"C4H6N2": 2}, "dimensions_of_bonding": 0, "is_polar": false, "nearest_neighbours_Å": {"N–H": 1.02, "C–H": 1.08, "C–N": 1.34, "Os–N": 1.63, "H–Cl": 2.28, "Os–Cl": 2.36}, "neighbours": {"Os": "3 N (1 at 1.63 and 2 at 2.07 Å) and 3 Cl (2 at 2.36 and 1 at 2.59 Å) [OsN₃Cl₃ octahedron, uneven bonds, angles 82 to 98°]", "C1": "1 H at 1.08 Å and 2 C at 1.39 Å (C–C–C 106°)", "C2": "3 H at 1.09 Å and 1 C at 1.48 Å", "C3": "1 N at 1.34 Å and 2 C at 1.39 and 1.48 Å", "C4": "1 H at 1.08 Å, 1 N at 1.34 Å and 1 C at 1.39 Å (N–C–C 110°)", "N1": "1 Os at 1.63 Å", "N2": "1 C at 1.34 Å, 1 N at 1.35 Å (C–N–N 107°) and 1 Os at 2.07 Å", "N3": "1 H at 1.02 Å, 1 C at 1.34 Å and 1 N at 1.35 Å (C–N–N 111°)", "H1, H2, H4, H5 and H6": "1 C at 1.08 to 1.09 Å", "H3": "1 N at 1.02 Å, facing 1 Cl at 2.28 Å (N–H···Cl 146°)", "Cl1": "2 H at 2.28 Å (bonded to other atoms) and 1 Os at 2.59 Å", "Cl2": "1 Os at 2.36 Å"}, "lowest_mixture_of_other_formulas": [{"formula": "NH4Cl", "space_group": "P-43m", "share_of_atoms": 0.621, "formation_energy_eV_per_atom": -0.706, "structure_is_from": "the Materials Project"}, {"formula": "C", "share_of_atoms": 0.276}, {"formula": "N2", "space_group": "P4_2/mnm", "share_of_atoms": 0.069, "formation_energy_eV_per_atom": -0.047, "structure_is_from": "the Materials Project"}, {"formula": "Os", "share_of_atoms": 0.035}], "energy_above_that_mixture_meV_per_atom": 285}, "measured": ["Measured at an unlisted temperature: a = 10.314 Å, b = 15.450 Å, c = 8.562 Å and β = 96.39° (Ni et al., Chemical Science, 2012; COD 1515229). The relaxed volume is 5.7% smaller. In the measured cell, the relaxed fractional coordinates put every atom but H within 0.18 Å of its measured place, and every H within 0.37 Å. A measured place of H is often rough, above all where it was found with X-rays, which hardly see H and put it too near the atom that it is bonded to."], "notes_on_the_results": {"notes": ["DFT reaches this structure both by itself and after a learned potential has taken the relaxation's first steps. No distortion of lower symmetry was looked for, except any that an order of spins or orbitals brings, so the crystal may be unstable against one.", "Its volume ends 6% smaller than in the measured structure from which it began. The calculation leaves out thermal and zero-point expansion.", "The strongest bonds, judged by their lengths, form separate OsC₈N₅H₁₂Cl₃ groups, and the shortest contact between those is H–H at 2.20 Å. Between atoms other than H it is N–Cl at 3.17 Å.", "No moments survive from a start with parallel spins.", "The band gap is indirect, from a point near k = (0.55, 0.08, −0.31) to Γ. The least direct gap lies at the zone-boundary point k = (0.5, 0.5, −0.5). Here k is in the reciprocal axes of the conventional cell."]}, "run_times": {"relaxation_and_ground_state": ["The learned potential PET-MAD, first guess at the structure, which DFT may not use (58 atoms): 22 s on 4 vCPUs (AMD EPYC).", "r²SCAN+rVV10 single point, 3 runs (58 atoms): from 7 s (12 k-points) to 16 s (16 k-points, spin-polarised) on 16 vCPUs (AMD EPYC), summing to 39 s.", "r²SCAN+rVV10 relaxation, 4 runs (58 atoms): from 15 s (12 k-points, 5 steps) to 32 s (16 k-points, 15 steps) on 16 vCPUs (AMD EPYC), summing to 88 s.", "r²SCAN+rVV10 single point with band energies, 2 runs (58 atoms, 16 k-points): 17 s (bands at 42 k-points) and 24 s (bands at 61 k-points) on 16 vCPUs.", "r²SCAN+rVV10+SOC single point with band energies (58 atoms, 12 k-points, bands at 11 k-points): 22 s on 16 vCPUs (AMD EPYC).", "Together these used 52 vCPU-minutes."]}}